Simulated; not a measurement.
{"formula": "C16H12Br2N2", "space_group": "Cc", "property": "relaxed structure and formation energy", "method": {"name": "r²SCAN+rVV10", "program": "dft", "known_error": "On molecular and organic crystals with hydrogen in our tests, none with a Hubbard U, it put 14 formation energies 0.1 eV per atom below their measured enthalpies, and made volumes 5% too small, on average. Its competing phases and elements may have used any of our builds. Put on one zero, their energies agreed within 0.13 meV per atom in nine of ten, but about one magnetic run in fifty ended in another state."}, "notes": ["The hull is built from a list of measured and predicted phases of these elements, in the same method. Most of those were relaxed by a learned potential and then loosely by DFT, which in a few left the potential's cell as it was.", "The formation energy leaves out zero-point energy, which matters with so much hydrogen, and in our tests those of compounds rich in N–H bonds lay 0.06 to 0.19 eV per atom below their measured enthalpies.", "The cohesive energy is relative to free atoms, and not to free molecules.", "An organic compound can lie far above the hull and still keep, since its bonds change only over high barriers.", "The groups are judged by their atoms' distances, and leave out bonds to metals.", "A label such as C1 counts that element's sites, in the structure's order.", "The formation energy is relative to graphite, H₂ molecules, N₂ molecules and solid Br₂.", "Our list of phases has no other structure of this formula, so none was compared."], "caution": "Some of these results are doubtful; see the notes after them.", "values": {"formation_energy_eV_per_atom": 0.016, "energy_above_hull_meV_per_atom": 282, "cohesive_energy_eV_per_atom": 5.11, "band_gap_eV": 1.6, "gap_is_direct": false, "least_direct_gap_eV": 1.78, "density_g_per_cm3": 1.88, "volume_Å3_per_atom": 10.81, "magnetic_order": "none", "covalent_groups_of_non_metals_per_formula_unit": {"C16H12Br2N2": 1}, "dimensions_of_bonding": 0, "is_polar": true, "nearest_neighbours_Å": {"H–N": 1.01, "C–H": 1.08, "C–N": 1.32, "C–C": 1.37, "C–Br": 1.89}, "neighbours": {"C1": "1 H at 1.09 Å, 1 N at 1.32 Å and 1 C at 1.42 Å (N–C–C 125°)", "C2, C7 and C13": "3 C at 1.38 to 1.47 Å", "C3, C4, C5, C8, C9, C11 and C14": "1 H at 1.08 to 1.09 Å and 2 C at 1.37 to 1.41 Å (C–C–C 119 to 122°)", "C6 and C12": "1 N at 1.36 to 1.37 Å and 2 C at 1.41 to 1.43 Å", "C10 and C16": "2 C at 1.37 to 1.42 Å (122° apart) and 1 Br at 1.89 Å", "C15": "3 H (1 at 1.09 and 2 at 1.10 Å) and 1 N at 1.44 Å", "H1": "1 N at 1.01 Å, facing 1 N at 2.26 Å (N–H···N 159°)", "H2, H3, H4, H5, H6, H7, H8, H9, H10, H11 and H12": "1 C at 1.08 to 1.10 Å", "N1": "2 C at 1.32 and 1.36 Å (118° apart)", "N2": "1 H at 1.01 Å and 2 C at 1.37 and 1.44 Å (C–N–C 122°)", "Br1 and Br2": "1 C at 1.89 Å"}, "lowest_mixture_of_other_formulas": [{"formula": "C", "share_of_atoms": 0.469}, {"formula": "NH4Br", "space_group": "P-43m", "share_of_atoms": 0.375, "formation_energy_eV_per_atom": -0.6, "structure_is_from": "the Materials Project"}, {"formula": "CH4", "space_group": "I-43m", "share_of_atoms": 0.156, "formation_energy_eV_per_atom": -0.258, "structure_is_from": "the Materials Project"}], "energy_above_that_mixture_meV_per_atom": 282}, "structure": {"cell": {"a": 11.433, "b": 20.116, "c": 6.78, "beta": 117.42}, "sites": [["C", "4a", 0, 0.0088, 0], ["C", "4a", 0.0145, 0.0784, 0.9877], ["C", "4a", 0.1408, 0.102, 0.0619], ["C", "4a", 0.188, 0.2881, 0.2399], ["C", "4a", 0.2008, 0.335, 0.3991], ["C", "4a", 0.2195, 0.0116, 0.6208], ["C", "4a", 0.2474, 0.0578, 0.1309], ["C", "4a", 0.2783, 0.2851, 0.1565], ["C", "4a", 0.307, 0.3788, 0.4761], ["C", "4a", 0.3262, 0.0557, 0.6717], ["C", "4a", 0.3771, 0.081, 0.2016], ["C", "4a", 0.3843, 0.3301, 0.2291], ["C", "4a", 0.4001, 0.3765, 0.3981], ["C", "4a", 0.4516, 0.0334, 0.7326], ["C", "4a", 0.4557, 0.2838, 0.9672], ["C", "4a", 0.4753, 0.0354, 0.2504], ["H", "4a", 0.0243, 0.1288, 0.6539], ["H", "4a", 0.0312, 0.4321, 0.2661], ["H", "4a", 0.0282, 0.2036, 0.4114], ["H", "4a", 0.1049, 0.2541, 0.1761], ["H", "4a", 0.1307, 0.337, 0.4652], ["H", "4a", 0.1595, 0.1548, 0.0638], ["H", "4a", 0.2636, 0.2498, 0.0264], ["H", "4a", 0.3202, 0.4148, 0.6041], ["H", "4a", 0.358, 0.2851, 0.8222], ["H", "4a", 0.3963, 0.1339, 0.2138], ["H", "4a", 0.4021, 0.4889, 0.9524], ["H", "4a", 0.4742, 0.233, 0.0322], ["N", "4a", 0.0965, 0.0347, 0.5625], ["N", "4a", 0.4682, 0.3305, 0.1365], ["Br", "4a", 0.1498, 0.4345, 0.8449], ["Br", "4a", 0.2957, 0.1484, 0.6459]], "relaxed_in": "r²SCAN+rVV10", "before_relaxation": {"source": "a measured one from the Crystallography Open Database", "space_group": "Cc", "cell": {"a": 11.399, "b": 20.292, "c": 6.868, "beta": 116.35}, "sites": [["C", "4a", 0, 0.0097, 0], ["C", "4a", 0.0149, 0.0787, 0.9916], ["C", "4a", 0.1401, 0.1023, 0.0681], ["C", "4a", 0.1892, 0.2895, 0.2603], ["C", "4a", 0.2031, 0.3351, 0.4164], ["C", "4a", 0.2191, 0.0097, 0.6265], ["C", "4a", 0.2466, 0.0583, 0.1375], ["C", "4a", 0.278, 0.2865, 0.173], ["C", "4a", 0.3092, 0.3783, 0.4896], ["C", "4a", 0.3263, 0.0542, 0.6819], ["C", "4a", 0.3768, 0.0809, 0.212], ["C", "4a", 0.3829, 0.3308, 0.2401], ["C", "4a", 0.3995, 0.376, 0.406], ["C", "4a", 0.4513, 0.0324, 0.7477], ["C", "4a", 0.4551, 0.2843, 0.9797], ["C", "4a", 0.475, 0.0359, 0.2646], ["H", "4a", 0.0121, 0.1388, 0.6725], ["H", "4a", 0.0211, 0.4372, 0.2815], ["H", "4a", 0.0226, 0.2068, 0.4314], ["H", "4a", 0.1178, 0.2595, 0.2111], ["H", "4a", 0.1413, 0.3372, 0.474], ["H", "4a", 0.1552, 0.1484, 0.0744], ["H", "4a", 0.2675, 0.2541, 0.0666], ["H", "4a", 0.3196, 0.4098, 0.5985], ["H", "4a", 0.3683, 0.289, 0.8564], ["H", "4a", 0.3956, 0.1268, 0.2251], ["H", "4a", 0.4139, 0.4933, 0.9571], ["H", "4a", 0.4655, 0.2394, 0.0372], ["N", "4a", 0.0956, 0.0338, 0.5625], ["N", "4a", 0.4679, 0.3304, 0.1466], ["Br", "4a", 0.1497, 0.4345, 0.8662], ["Br", "4a", 0.2949, 0.1459, 0.6561]]}}, "measured": ["Measured at 100 K: a = 11.399 Å, b = 20.292 Å, c = 6.868 Å and β = 116.35° (Vecchione et al., Chemical Science, 2011; COD 1515571). The relaxed volume is 2.8% smaller. In the measured cell, the relaxed fractional coordinates put every atom but H within 0.08 Å of its measured place, and every H within 0.27 Å. A measured place of H is often rough, above all where it was found with X-rays, which hardly see H and put it too near the atom that it is bonded to."], "notes_on_the_results": {"notes": ["DFT reaches this structure both by itself and after a learned potential has taken the relaxation's first steps. No distortion of lower symmetry was looked for, except any that an order of spins or orbitals brings, so the crystal may be unstable against one.", "The strongest bonds, judged by their lengths, form separate C₁₆H₁₂N₂Br₂ groups, and the shortest contact between those is H–N at 2.26 Å. Between atoms other than H it is N–N at 3.23 Å.", "No moments survive from a start with parallel spins.", "The band gap is indirect, from a point near k = (0.8, 0, −0.5) to the zone-boundary point k = (0.5, 0.5, 0). The least direct gap lies at the zone-boundary point k = (0.5, 0.5, 0). Here k is in the reciprocal axes of the conventional cell.", "In our tests on crystals of molecules, so narrow a gap in r²SCAN+rVV10 was typically 25 to 40% narrower than HSE06's, which may itself be too narrow."]}, "run_times": {"relaxation_and_ground_state": ["The learned potential PET-MAD, first guess at the structure, which DFT may not use (64 atoms): 32 s on 4 vCPUs (Intel Xeon).", "r²SCAN+rVV10 single point, 2 runs (64 atoms, 16 k-points, spin-polarised): 28 to 31 s each on 16 vCPUs (Intel Xeon).", "r²SCAN+rVV10 relaxation, 5 runs (64 atoms): from 7 s (16 k-points, 2 steps) to 79 s (16 k-points, 14 steps) on 16 vCPUs, summing to 2.7 min.", "r²SCAN+rVV10 single point with band energies, 3 runs (64 atoms, 16 k-points): from 29 s (bands at 15 k-points) to 50 s (bands at 62 k-points) on 16 vCPUs (Intel Xeon), summing to 1.9 min.", "Together these used 91 vCPU-minutes."]}}